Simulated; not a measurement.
{"formula": "Sr2ScGaO5", "space_group": "Ima2", "property": "refractive index and optical absorption", "method": {"name": "r²SCAN by independent particles, moved to HSE06's gap, without excitons, local fields, phonons or spin–orbit coupling", "program": "dft", "known_error": "In our tests on 54 crystals with direct gaps over 1.2 eV, it missed the refractive index measured below the gap by 3% on average, while Abbe numbers were about a quarter too high, and absorption near the edge was often only half the measured."}, "notes": ["The remaining notes are on the crystal's structure and ground state.", "The gap in r²SCAN is typically 20 to 30% too narrow, by our tests."], "values": {"refractive_index_at_long_wavelengths": 1.85, "electronic_permittivity": 3.43, "refractive_index_at_589_nm": 1.88, "refractive_index_at_589_nm_by_polarisation": {"along a": 1.87, "along b": 1.9, "along c": 1.88}, "birefringence_at_long_wavelengths": 0.027, "birefringence_at_589_nm": 0.028, "abbe_number": 40, "onset_of_direct_absorption_at_1_per_μm_eV": 5.12, "onset_above_band_gap_eV": 0.62, "onset_of_direct_absorption_at_10_per_μm_eV": 5.85, "direct_absorption_at_589_nm_per_μm": 0, "efficiency_of_an_ideal_solar_cell_0.5_μm_thick_by_direct_absorption_percent": 0.0}, "structure": {"cell": {"a": 15.11, "b": 5.925, "c": 5.697}, "sites": [["Sr", "8c", 0.1116, 0.0205, 0], ["Sc", "4a", 0, 0, 0.4937], ["Ga", "4b", 0.25, 0.5722, 0.0237], ["O", "4b", 0.25, 0.6593, 0.3445], ["O", "8c", 0.012, 0.7465, 0.2458], ["O", "8c", 0.1441, 0.0663, 0.472]], "relaxed_in": "r²SCAN", "starting_structure": "a calculated one from the Materials Project"}, "ground_state": {"method": "r²SCAN", "program": "dft", "energy_above_hull_meV_per_atom": 0, "magnetic_order": "none"}, "notes_on_the_results": {"notes": ["Every transition is moved up by 1.06 eV, which makes the least direct gap 4.51 eV, as in HSE06. That is also its band gap, to within 0.02 eV.", "The transition across r²SCAN's least direct gap, at Γ, is weak: its Kane energy 2|p|²/m is 0.28 eV, as a mean over polarisations (0.00 along a, 0.00 along b and 0.84 along c). The first transition at that point whose mean Kane energy is 1 eV or more lies 0.71 eV higher.", "Direct absorption that is under 1 per μm, but can still matter in a thick piece, begins at the least direct gap of 4.51 eV.", "Some polarisation reaches 1 per μm at 4.88 eV, and at 5.21 eV all of them do, a spread of 0.33 eV. By axis, it is first reached at 5.21 eV along a, 4.89 eV along b and 4.89 eV along c.", "Up to 12 eV, the mean ε₂, smoothed, has peaks of 3.8 at 7.1 eV and 4.3 at 10.4 eV.", "The onsets share the error of HSE06's gap. In our tests on crystals other than halides to which it gave 4 to 6 eV, HSE06 missed 14 measured band gaps by 0.4 eV on average, nearly always too narrow, and 28 edges of absorption by as much, either way."]}, "run_times": {"this_property": ["HSE06 single point (18 atoms, 32 k-points): 29 s on 16 vCPUs (AMD EPYC).", "r²SCAN single point with independent-particle optics, 2 runs (18 atoms, 64 k-points): 35 s (1 k-point for the optics, 59 empty bands) and 5.8 min (85 empty bands) on 4 vCPUs.", "Together these used 33 vCPU-minutes."]}}